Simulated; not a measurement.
{"formula": "GdAl2", "space_group": "Fd-3m", "property": "relaxed structure and ground state", "method": {"name": "LAK", "program": "VASP 6.6.1", "in_general": "The crystal is relaxed with density functional theory in VASP, a plane-wave PAW code, using LAK, a meta-GGA functional, with spin. DFT starts from a learned potential's guess (PET-MAD or PET-OMat) where that lies near the starting structure, and from the starting structure too where the guess goes far. A few collinear magnetic orders are tried wherever a moment survives, and the relaxation keeps the starting symmetry unless such an order lowers it. All this is at 0 K, for perfectly ordered crystals, without zero-point energy, spin–orbit coupling, a Hubbard U or long-range dispersion forces. VASP gives the energies, forces and stresses, and our own optimiser moves the atoms and the cell, with the stress corrected for the finite cutoff."}, "structure": {"origin_choice": 2, "cell": {"a": 7.934}, "sites": [["Gd", "8a", 0.125, 0.125, 0.125], ["Al", "16d", 0.5, 0.5, 0.5]], "relaxed_in": "LAK", "starting_structure": "a calculated one from the Materials Project", "before_relaxation": {"space_group": "Fd-3m", "origin_choice": 2, "cell": {"a": 7.884}, "sites": [["Gd", "8a", 0.125, 0.125, 0.125], ["Al", "16d", 0.5, 0.5, 0.5]]}}, "values": {"volume_Å3_per_atom": 20.81, "density_g_per_cm3": 5.62, "formation_energy_eV_per_atom": -0.537, "band_gap_eV": 0.0, "magnetic_order": "ferromagnetic", "net_spin_moment_μB_per_formula_unit": 7.47, "largest_atomic_spin_moment_μB": 7.27}, "notes_on_the_results": {"notes": ["Relaxed GdAl₂: space group Fd-3m, 6 atoms in the primitive cell, 20.81 Å³ per atom, 5.62 g/cm³", "Neighbours: Gd has 12 Al at 3.29 Å and 4 Gd at 3.44 Å. Al has 6 Al at 2.81 Å and 6 Gd at 3.29 Å [icosahedron].", "Formation energy: −0.537 eV per atom, from ferromagnetic hcp Gd (space group P6_3/mmc) and fcc Al (space group Fm-3m).", "Magnetism: ferromagnetic, with a net moment of 7.47 μB per formula unit (μ₀M = 1.394 T). The moments within atomic spheres, whose radii are about 0.4 of each atom's shortest bond and so grow with it, are Gd 7.27, Al −0.04 μB.", "This is the lowest state found from six collinear starts. On the structure relaxed from parallel spins, rougher runs with fewer k-points give the states these energies in meV per Gd, by the share of Gd–Gd pairs that are opposed: parallel, 0; 1/4 at 3.44 Å and 3/4 at 6.58 Å, +19.0; 1/4 at 3.44 Å and 7/12 at 6.58 Å, +19.4; half at 3.44 Å and half at 6.58 Å, +34; all at 3.44 Å and all at 6.58 Å, +50. With each relaxed and with the full k-points, the best other state lies 18.4 meV per Gd higher. The list leaves out further states, from +55 up.", "Band gap (LAK): none, so it is a metal. The density of states at the Fermi level, averaged over about 0.1 eV, is 0.35 per eV per atom. Its spin polarisation is 25%, in favour of the minority spin."]}, "run_times": {"this_calculation": ["VASP, LAK single point, 9 runs (spin-polarised): from 89 s (6 atoms, 4×4×4 k-mesh, light settings) to 13 min (12 atoms, 108 k-points, light settings) on 4 vCPUs, summing to 48 min.", "VASP, LAK single point, 3 runs (spin-polarised): from 7.8 min (12 atoms, 256 k-points) to 50 min (24 atoms, 128 k-points) on 16 vCPUs, summing to 71 min.", "The learned potential PET-OMat, finite-difference Hessian to precondition DFT's relaxation, 3 runs: from 7 s (6 atoms) to 11 s (24 atoms) on 4 vCPUs (Intel Xeon), summing to 28 s.", "VASP, LAK relaxation, 3 runs (spin-polarised): from 6.5 min (6 atoms, 6×6×6 k-mesh, 3 steps) to 55 min (24 atoms, 54 k-points, 4 steps) on 16 vCPUs, summing to 74 min.", "VASP, LAK single point with band energies (6 atoms, 8×8×8 k-mesh, bands at 45 k-points, spin-polarised): 3.5 min on 16 vCPUs (Intel Xeon).", "Together these used 43 vCPU-hours."]}}